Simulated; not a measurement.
{"material": "amorphous SiO₂/largely crystalline HfO₂ with an oxide layer of 75% Pm and 25% Sn", "family": "dipole layers between amorphous silica and largely crystalline hafnia", "design": {"dopant": "Sn", "codopant": "Pm", "share": 75}, "added_cations_1e14_per_cm2": {"Pm": 5.44, "Sn": 1.81}, "method": "Learned potentials made this structure. NEP89 quenched the two films, and PET-MAD relaxed them, and then, with every mass set to 25 u, melted the middle of the stack at 5000 K, held it at 3200 K for 4.5 ps, cooled it to 1400 K in 9 ps and then to 100 K, and relaxed it. r²SCAN in our DFT code at 500 eV (PAW, Γ point, dipole correction) then relaxed it for up to 12 steps, towards 0.12 eV/Å. Atoms tagged 0 stayed where the potentials put them, and those tagged 2 moved as one body. The undoped stacks' and crystalline oxides' values were calculated beforehand in our DFT code, with the same PAW files. A threshold shift is the vacuum step of a blank, which is the same stack with a layer of HfO₂, less this stack's. The learned potential is poor for open 4f shells, so it melted La in place of Pm, and only the DFT relaxation tells the two apart. There Pm is trivalent, with its 4f electrons held in the core, so their levels are left out of the gap.", "check_against_measurements": "This method missed its check: for six elements, differences between mean shifts were 0.32 V off, where 0.25 was allowed and predicting no change gives 0.44. That supports a large change's direction, and not its size. The other quantities are unchecked. No measured shift was compared for Pm. No measured shift was compared for Sn.", "limits": "There is no silicon channel, gate metal or fixed charge, and the layer was put at the interface by hand. The potentials have no explicit long-range electrostatics. PET-MAD's energies favour large dipoles more than r²SCAN's do, so it probably exaggerates differences between layers. The slab's free faces can set its gap. The melt's height is fixed by an assumed volume for each oxide, which the added thickness mostly repeats.", "note": "This is one small glass. Its step scatters from glass to glass by 0.6 to 1.2 V, depending on the layer, so only the mean of many is a prediction. A state's shares are as our DFT code divides it among the atoms, and another division would give other shares.", "caution": "Some of these results are doubtful; see the notes after them.", "zero_of_the_shifts": "The blank only adds HfO₂ to HfO₂, which should shift nothing, yet its vacuum step lies 0.26 ± 0.05 V from that of the stack with no layer, for an unknown cause. So the zero of these shifts is unsure by about that much, and those from the blank were mostly more negative than the measured ones.", "threshold_shift_of_all_cells_V": {"mean": -0.425, "standard_error": 0.08, "cells": 123, "mean_from_the_stack_with_no_layer": -0.168}, "r2SCAN": {"vacuum_step_hafnia_less_silica_eV": -1.171, "slab_gap_eV": 4.009, "highest_filled_state_shares": {"O": 0.96, "Si": 0.0, "Hf": 0.02, "Sn": 0.01, "Pm": 0.01}, "lowest_empty_state_shares": {"O": 0.46, "Si": 0.01, "Hf": 0.44, "Sn": 0.07, "Pm": 0.01}, "threshold_shift_V": -0.373, "largest_force_left_eV_per_angstrom": 0.109, "dopants": {"Pm": {"effective_coordination_number": 5.36, "oxygen_bond_angstrom": 2.379, "share_of_its_oxygens_on_Si": 0.56, "share_of_its_oxygens_on_Hf": 0.52}, "Sn": {"effective_coordination_number": 5.33, "oxygen_bond_angstrom": 2.028, "share_of_its_oxygens_on_Si": 0.27, "share_of_its_oxygens_on_Hf": 0.91}}, "Si_O_Si_bridges": 39, "oxygens_on_one_Si": 18, "O_O_bonds": 0}, "structure_from_the_learned_potentials": {"cell_angstrom": [10.5, 10.5, 29.0], "elements": "O Si Si Si O O O Si O O O O O O O Si O O Si Si O O Si O O Si O O Si O Si O Si O Si O O O Si O O O O O Si Si O O O Si O O O O Si O O Si O O O O O Si O Si O Si Si Si O O O O O Hf O Hf O O Hf Hf Hf Hf Hf O O O Hf O O O O Hf O Hf O O O O O O O O O O O O O Hf O Hf Hf O Hf Hf O O O O Hf Hf O O O Hf O O Hf O Hf Hf Hf O O O Hf O O O O Hf O O O Sn O Pm O Pm Pm O O O O O Pm O Pm Pm O O O O Sn", "tags": "111010100110101011000100100011101000011111101111011010101000010100111010111121111111212121222221221212221222122122211111211122211122221122122121111111111111111111111", "positions_angstrom": [[0.938, 9.311, 16.712], [2.264, 6.02, 10.983], [0.4, 8.746, 15.292], [6.634, 8.382, 7.266], [4.946, 5.121, 13.557], [3.826, 2.789, 8.581], [4.688, 8.418, 10.311], [9.465, 2.589, 8.034], [0.504, 2.255, 7.57], [7.093, 8.457, 11.326], [2.386, 9.343, 11.391], [0.215, 10.23, 7.527], [3.259, 6.906, 11.906], [9.564, 5.928, 5.846], [2.885, 4.904, 10.004], [0.152, 10.073, 5.892], [1.041, 3.152, 10.473], [7.322, 3.205, 10.617], [8.408, 1.641, 5.597], [4.251, 2.934, 7.041], [5.741, 6.997, 7.268], [2.181, 4.862, 15.788], [5.97, 5.375, 7.189], [7.142, 5.053, 6.125], [9.365, 7.551, 10.724], [5.689, 0.572, 5.859], [8.088, 7.968, 6.723], [10.138, 7.206, 8.157], [1.692, 1.758, 10.99], [9.499, 3.507, 11.978], [6.531, 4.525, 10.21], [8.391, 1.663, 7.232], [3.742, 3.497, 10.051], [6.766, 9.087, 8.708], [2.854, 0.858, 5.905], [1.548, 0.157, 5.233], [4.211, 0.313, 5.189], [1.346, 0.75, 9.744], [3.731, 8.54, 11.637], [5.453, 0.356, 16.854], [5.075, 4.086, 10.723], [1.363, 7.046, 10.096], [9.626, 4.58, 15.389], [4.683, 4.481, 6.742], [10.324, 6.748, 9.667], [4.784, 7.775, 17.208], [7.18, 5.854, 10.855], [9.321, 2.146, 9.592], [3.076, 2.492, 5.98], [8.624, 2.39, 11.05], [10.025, 5.186, 9.992], [6.43, 4.784, 8.625], [4.482, 9.033, 12.969], [9.149, 4.119, 7.637], [7.949, 7.111, 11.517], [2.651, 0.53, 7.515], [3.474, 8.375, 17.929], [9.586, 7.378, 6.623], [9.504, 0.503, 5.198], [8.792, 3.213, 5.198], [6.974, 1.133, 5.008], [3.262, 2.27, 11.048], [6.045, 9.573, 6.353], [5.885, 4.058, 14.298], [5.433, 1.809, 6.896], [8.686, 4.574, 6.143], [1.015, 1.193, 12.309], [6.124, 9.205, 10.21], [0.172, 4.283, 11.182], [1.196, 0.878, 8.149], [5.939, 0.204, 10.705], [10.424, 8.464, 5.726], [8.395, 2.842, 20.317], [3.151, 1.576, 14.761], [6.644, 2.835, 13.593], [5.683, 4.569, 17.146], [10.158, 1.309, 22.177], [0.423, 4.783, 16.875], [9.686, 3.578, 18.247], [6.91, 4.88, 15.331], [5.034, 1.445, 18.568], [3.372, 4.178, 19.867], [8.165, 7.212, 18.019], [6.415, 9.243, 19.904], [6.658, 5.088, 23.565], [1.416, 2.727, 20.283], [4.909, 9.04, 23.93], [1.206, 5.255, 12.015], [4.909, 7.672, 22.459], [7.555, 7.458, 16.042], [3.153, 3.837, 21.979], [6.657, 6.555, 22.171], [10.161, 3.837, 21.982], [10.157, 5.086, 23.568], [3.156, 1.308, 22.174], [7.13, 9.888, 16.341], [4.905, 3.79, 23.93], [1.41, 9.036, 23.931], [8.61, 9.168, 17.578], [10.157, 6.556, 22.175], [1.09, 2.75, 16.881], [1.41, 3.789, 23.942], [1.407, 0.979, 23.992], [8.407, 0.983, 23.991], [4.953, 3.471, 15.556], [8.404, 6.234, 23.989], [6.665, 3.835, 21.982], [4.909, 0.981, 23.984], [4.642, 2.563, 20.306], [4.908, 2.422, 22.458], [6.665, 9.085, 21.976], [1.295, 1.603, 18.653], [1.407, 7.671, 22.456], [1.406, 6.233, 23.989], [8.408, 7.673, 22.457], [10.224, 4.437, 19.955], [7.063, 5.55, 18.178], [1.837, 10.364, 19.459], [8.582, 5.496, 20.283], [1.55, 7.774, 20.336], [10.158, 10.333, 23.562], [3.164, 8.892, 19.877], [1.541, 4.923, 19.058], [6.579, 3.044, 18.345], [3.159, 6.557, 22.175], [6.66, 10.336, 23.561], [10.16, 9.085, 21.975], [4.637, 10.377, 19.72], [6.938, 4.448, 20.007], [8.137, 8.113, 19.989], [1.407, 2.424, 22.466], [8.41, 2.426, 22.463], [3.157, 10.332, 23.561], [8.413, 3.791, 23.94], [10.268, 7.246, 15.265], [8.163, 1.236, 16.556], [3.156, 5.085, 23.566], [6.661, 1.307, 22.171], [7.199, 10.465, 14.446], [4.909, 6.233, 23.992], [8.411, 9.039, 23.932], [2.98, 2.938, 16.122], [3.157, 9.084, 21.974], [5.031, 5.183, 19.88], [4.93, 7.922, 20.403], [8.558, 6.205, 14.9], [8.373, 6.756, 13.018], [3.15, 10.081, 15.838], [8.452, 1.136, 12.022], [0.384, 9.513, 12.231], [5.649, 0.705, 12.831], [4.578, 6.19, 16.942], [4.78, 8.337, 15.684], [4.004, 3.562, 17.942], [1.769, 8.561, 14.328], [6.978, 0.548, 19.123], [10.414, 9.031, 19.19], [3.098, 1.303, 17.608], [8.876, 1.639, 14.356], [3.474, 6.601, 14.451], [9.95, 6.326, 17.919], [10.043, 9.888, 14.451], [6.13, 8.308, 18.004], [9.998, 0.828, 18.842], [8.371, 1.893, 18.454]]}, "structure_after_r2SCAN": {"cell_angstrom": [10.5, 10.5, 29.0], "elements": "O Si Si Si O O O Si O O O O O O O Si O O Si Si O O Si O O Si O O Si O Si O Si O Si O O O Si O O O O O Si Si O O O Si O O O O Si O O Si O O O O O Si O Si O Si Si Si O O O O O Hf O Hf O O Hf Hf Hf Hf Hf O O O Hf O O O O Hf O Hf O O O O O O O O O O O O O Hf O Hf Hf O Hf Hf O O O O Hf Hf O O O Hf O O Hf O Hf Hf Hf O O O Hf O O O O Hf O O O Sn O Pm O Pm Pm O O O O O Pm O Pm Pm O O O O Sn", "tags": "111010100110101011000100100011101000011111101111011010101000010100111010111121111111212121222221221212221222122122211111211122211122221122122121111111111111111111111", "positions_angstrom": [[1.303, 9.468, 16.502], [2.259, 6.027, 10.974], [0.76, 8.747, 15.156], [6.634, 8.382, 7.266], [5.447, 5.316, 13.238], [3.826, 2.789, 8.581], [4.719, 8.42, 10.224], [9.465, 2.589, 8.034], [0.504, 2.255, 7.57], [7.092, 8.526, 11.32], [2.458, 9.419, 11.286], [0.215, 10.23, 7.527], [3.285, 6.94, 11.835], [9.564, 5.928, 5.846], [2.859, 4.914, 9.98], [0.152, 10.073, 5.892], [0.991, 3.174, 10.467], [7.335, 3.287, 10.585], [8.408, 1.641, 5.597], [4.251, 2.934, 7.041], [5.741, 6.997, 7.268], [2.647, 5.028, 15.267], [5.97, 5.375, 7.189], [7.142, 5.053, 6.125], [9.377, 7.702, 10.637], [5.689, 0.572, 5.859], [8.088, 7.968, 6.723], [10.138, 7.206, 8.157], [1.649, 1.785, 10.987], [9.493, 3.483, 11.99], [6.52, 4.6, 10.215], [8.391, 1.663, 7.232], [3.731, 3.511, 10.043], [6.766, 9.087, 8.708], [2.854, 0.858, 5.905], [1.548, 0.157, 5.233], [4.211, 0.313, 5.189], [1.31, 0.767, 9.748], [3.771, 8.579, 11.536], [5.844, 0.49, 16.516], [5.061, 4.127, 10.704], [1.351, 7.075, 10.117], [9.992, 4.652, 15.038], [4.683, 4.481, 6.742], [10.318, 6.785, 9.669], [5.185, 8.014, 16.851], [7.203, 5.944, 10.808], [9.313, 2.164, 9.574], [3.076, 2.492, 5.98], [8.592, 2.42, 10.999], [9.974, 5.245, 10.047], [6.43, 4.784, 8.625], [4.568, 8.996, 12.872], [9.149, 4.119, 7.637], [7.986, 7.206, 11.456], [2.651, 0.53, 7.515], [3.872, 8.672, 17.512], [9.586, 7.378, 6.623], [9.504, 0.503, 5.198], [8.792, 3.213, 5.198], [6.974, 1.133, 5.008], [3.208, 2.312, 11.048], [6.045, 9.573, 6.353], [6.277, 4.194, 14.02], [5.433, 1.809, 6.896], [8.686, 4.574, 6.143], [0.933, 1.191, 12.297], [6.124, 9.266, 10.196], [0.144, 4.308, 11.197], [1.196, 0.878, 8.149], [5.883, 0.252, 10.693], [10.424, 8.464, 5.726], [8.702, 3.134, 19.846], [3.747, 1.558, 14.305], [6.952, 2.868, 13.419], [5.906, 4.81, 16.846], [10.484, 1.678, 21.723], [0.92, 5.041, 16.367], [10.142, 3.731, 17.82], [7.265, 4.999, 15.086], [5.358, 1.66, 18.094], [3.681, 4.416, 19.384], [8.586, 7.307, 17.899], [6.762, 9.533, 19.491], [6.984, 5.458, 23.112], [1.813, 3.048, 19.813], [5.235, 9.41, 23.476], [1.203, 5.268, 12.003], [5.235, 8.041, 22.006], [7.999, 7.626, 15.832], [3.479, 4.207, 21.526], [6.983, 6.925, 21.717], [10.487, 4.207, 21.529], [10.483, 5.456, 23.114], [3.481, 1.678, 21.72], [7.538, 9.937, 16.054], [5.231, 4.16, 23.476], [1.736, 9.406, 23.478], [9.015, 9.272, 17.369], [10.482, 6.926, 21.721], [1.47, 2.97, 16.345], [1.736, 4.159, 23.488], [1.733, 1.349, 23.538], [8.733, 1.352, 23.537], [5.266, 3.681, 15.234], [8.73, 6.604, 23.535], [6.99, 4.205, 21.528], [5.234, 1.35, 23.53], [5.071, 2.903, 19.876], [5.234, 2.791, 22.005], [6.991, 9.454, 21.523], [1.612, 1.914, 18.182], [1.733, 8.041, 22.003], [1.732, 6.603, 23.536], [8.734, 8.043, 22.004], [10.562, 4.827, 19.387], [7.476, 5.675, 17.681], [2.166, 10.71, 19.068], [8.819, 5.795, 19.78], [1.861, 8.108, 19.888], [10.484, 10.703, 23.109], [3.468, 9.227, 19.437], [1.979, 5.144, 18.464], [6.898, 3.215, 17.854], [3.485, 6.927, 21.721], [6.986, 10.706, 23.108], [10.486, 9.455, 21.522], [4.994, 10.671, 19.336], [7.24, 4.625, 19.528], [8.535, 8.404, 19.744], [1.733, 2.794, 22.012], [8.736, 2.795, 22.01], [3.483, 10.702, 23.108], [8.739, 4.161, 23.487], [10.712, 7.185, 15.245], [8.578, 1.313, 16.182], [3.482, 5.455, 23.112], [6.987, 1.677, 21.718], [7.518, 10.495, 14.167], [5.235, 6.603, 23.538], [8.737, 9.409, 23.479], [3.36, 3.007, 15.599], [3.483, 9.454, 21.521], [5.369, 5.409, 19.077], [5.238, 8.227, 19.969], [8.881, 6.272, 14.744], [8.59, 6.86, 12.894], [3.466, 10.14, 15.525], [8.438, 1.103, 11.872], [0.486, 9.466, 12.113], [5.854, 0.752, 12.841], [4.876, 6.466, 16.486], [5.261, 8.62, 15.351], [4.238, 3.642, 17.512], [2.102, 8.6, 14.182], [7.355, 0.799, 18.722], [10.702, 9.435, 18.938], [3.398, 1.418, 17.087], [9.156, 1.644, 14.002], [4.047, 6.83, 14.156], [10.364, 6.377, 17.786], [10.27, 9.741, 14.267], [6.525, 8.457, 17.687], [10.342, 1.119, 18.461], [8.714, 2.138, 18.003]]}, "notes_on_the_results": {"known_limit": "Where our DFT code holds a lanthanide's 4f shell in the core, it uses pslibrary's PAW files with an added f projector. That projector was set by agreement with VASP, so a repeat in VASP isn't wholly independent. "}, "run_times": ["melt and quench of 2 cells with the learned potential PET-MAD, 64 runs (165 atoms): 2,199 to 6,314 s each on 4 vCPUs (AMD EPYC, Intel Xeon).", "r²SCAN relaxation in our DFT code, 126 runs (165 atoms): 157 to 1,215 s each on 16 vCPUs (AMD EPYC, Intel Xeon).", "HSE06 single point in our DFT code, 4 runs (165 atoms): 413 to 1,012 s each on 16 vCPUs (AMD EPYC, Intel Xeon)."]}